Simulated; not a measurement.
{"conductor": "Ir (fcc)", "boundary": "Σ77 (645)[11-2] symmetric tilt boundary", "disorientation_deg": 55.1, "series": ["The resistance of grain boundaries in Ir (fcc): symmetric tilt about [11-2]", "The resistance of the Σ77 (645)[11-2] symmetric tilt boundary in cubic conductors"], "method": "Landauer transmission at zero bias between two semi-infinite perfect crystals, from plane-wave PAW DFT in our DFT code, in r²SCAN, PBEsol, LAK (the meta-GGA of Lebeda, Aschebrock and Kümmel) and PBEsol+SOC (with spin–orbit coupling), all on one structure. The junction's potential comes from a slab of 220 atoms, with about 15 Å or more of each crystal, k-points that span 38 Å or more, a Gaussian smearing of 0.1 eV and no search for lower electronic states. In r²SCAN, PBEsol and LAK the program then solved that slab again with Fermi–Dirac occupations at 300 K, on k-points that it chose for an error of 1% in the resistance (82 inequivalent ones in r²SCAN, where the table of runs counts the first run's). Each crystal's potential comes from a bulk run of its own. The plane waves fade out smoothly around 570 eV in r²SCAN, 330 eV in PBEsol, 570 eV in LAK and 330 eV in PBEsol+SOC. The conductance per area, G, is averaged over the electrons' energies at 300 K, with the atoms at rest, and is summed over 237 inequivalent k-points in r²SCAN, which the program refined. With G₁ and G₂ the perfect crystals' ballistic conductances, the specific resistance is 1/G − (1/G₁ + 1/G₂)/2, a formula that takes the arriving electrons' directions to be randomised. 1 fΩ m² is 10⁻¹⁵ Ω m². In PBEsol+SOC we left out the program's second self-consistent run, at 300 K and on refined k-points.", "structure_found_by": "The clean boundary is flat, ordered and at 0 K. 649 trials on interatomic potentials, ranked by the learned potential PET-MAD, proposed its forms. r²SCAN relaxed the best in a periodic bicrystal, whose boundaries are about 13 Å apart, and this is the lowest that ended soundly, or the simplest that ties with it. It was then set between two perfect crystals at r²SCAN's lattice, which were held at the offset of that bicrystal's grains, and r²SCAN relaxed the 19 Å between them again, in a slab with about 7 Å or more of each.", "tests": "On 15 ordered grain boundaries in 11 conductors, 25 Å of each crystal in the slab changed the resistance by at most 0.5%. Relaxing a region about 10 Å thicker around each of those boundaries changed its resistance by at most 2%. As a second code, SIESTA with TBtrans repeated 200 of our smaller ordered boundaries in PBEsol, on the same structures and by the same formula. Of those, 95 had a guest, and 183 were drawn at random. It gave no result on 2 more. Our DFT code's whole resistance differed from SIESTA's by a median 1.3%, and by at most 20%.", "lab_check": "This method missed its lab check. As a share of what measured polycrystals show for each boundary crossed, which is itself uncertain by up to twofold, the median resistance of clean coincidence boundaries was about 90% in Al, 20% in Cu and 20% in Ni. Against less certain measurements it was about 50% in Au and 80% in Mo. Aluminium's coherent twin resisted 9 times as much as in its one measurement, in each of two programs. Earlier studies by this method missed too, as real boundaries in bulk metals resisted more than the calculated ones.", "results": {"r²SCAN": {"specific_resistance_fOhm_m2": 0.49, "conductance_per_fOhm_m2": 0.9904, "perfect_crystal's_ballistic_conductance_per_fOhm_m2": 1.92, "percent_of_channels_reflected": 48.5, "program's_estimate_of_the_k_sum's_error_in_the_conductance_percent": 0.8}, "PBEsol": {"specific_resistance_fOhm_m2": 0.476, "conductance_per_fOhm_m2": 1.009, "perfect_crystal's_ballistic_conductance_per_fOhm_m2": 1.94, "percent_of_channels_reflected": 48.1, "program's_estimate_of_the_k_sum's_error_in_the_conductance_percent": 0.8}, "LAK": {"specific_resistance_fOhm_m2": 0.515, "conductance_per_fOhm_m2": 0.958, "perfect_crystal's_ballistic_conductance_per_fOhm_m2": 1.89, "percent_of_channels_reflected": 49.3, "program's_estimate_of_the_k_sum's_error_in_the_conductance_percent": 0.9}, "PBEsol+SOC": {"specific_resistance_fOhm_m2": 0.523, "conductance_per_fOhm_m2": 0.9376, "perfect_crystal's_ballistic_conductance_per_fOhm_m2": 1.84, "percent_of_channels_reflected": 49.1, "program's_estimate_of_the_k_sum's_error_in_the_conductance_percent": 0.8}}, "range_across_methods_as_percent_of_their_mean": 9.4, "resistivity_that_one_such_boundary_across_a_line_every_10_nm_would_add_uOhm_cm": {"r²SCAN": 4.9, "PBEsol": 4.76, "LAK": 5.15, "PBEsol+SOC": 5.23}, "copper_calculated_likewise": {"boundary": "Σ77 (645)[11-2] symmetric tilt boundary", "specific_resistance_fOhm_m2": {"r²SCAN": 0.197, "PBEsol": 0.196, "LAK": 0.202}, "this_boundary's_over_that": {"r²SCAN": 2.5, "PBEsol": 2.4, "LAK": 2.5}}, "the_boundary": {"about": "In r²SCAN, for the clean boundary in the periodic bicrystal. A bond joins atoms within 3.28 Å. An atom is disturbed if its neighbours lie, as a root mean square, over a tenth of the shortest bond from their places in either grain.", "lattice_constants_A": [3.845, 3.845, 3.845], "energy_J_m2": 1.589, "excess_volume_A3_per_A2": 0.28, "repeat's_area_A2": 64.9, "the_boundary's_plane_is": "a glide plane", "disturbed_atoms_per_nm2": 30.8, "net_bonds_missing_per_nm2": 15.4, "shortest_distances_A": {"bicrystal": {"Ir–Ir": 2.5}, "bulk": {"Ir–Ir": 2.72}}}, "its_electrons": {"method": "r²SCAN", "percent_reflected_at_0.15_eV_below_the_Fermi_level_at_it_and_0.15_eV_above": [49, 49, 48], "least_and_most_Bader_charge_e": {"between_the_crystals": {"Ir": [-0.03, 0.03]}, "in_the_lower_crystal": {"Ir": 0.0}}}, "structure": {"repeat_in_the_plane_A": [[4.7091, 0.0, 0.0], [1.5697, 13.7741, 0.0]], "lower_crystal": {"fills_the_heights_below_A": 3.206, "vectors_A": [[4.7091, 0.0, 0.0], [1.5697, 13.7741, 0.0], [-2.3546, -1.3416, 0.2191]], "atoms_A": [["Ir", 4.709, 11.001, 6.163]]}, "atoms_between_A": [["Ir", 3.926, 0.894, 3.322], ["Ir", 3.143, 13.323, 3.542], ["Ir", 5.502, 11.984, 3.744], ["Ir", 3.152, 10.646, 3.981], ["Ir", 5.5, 9.3, 4.195], ["Ir", 3.14, 7.959, 4.414], ["Ir", 0.781, 6.627, 4.644], ["Ir", 3.137, 5.281, 4.851], ["Ir", 0.786, 3.942, 5.059], ["Ir", 3.135, 2.589, 5.286], ["Ir", 0.782, 1.242, 5.507], ["Ir", 4.703, 13.671, 5.727], ["Ir", 2.36, 12.334, 5.965], ["Ir", 4.728, 10.997, 6.167], ["Ir", 2.369, 9.654, 6.383], ["Ir", 4.711, 8.325, 6.62], ["Ir", 2.357, 6.975, 6.841], ["Ir", 4.71, 5.633, 7.053], ["Ir", 2.361, 4.297, 7.239], ["Ir", 4.716, 2.968, 7.452], ["Ir", 2.347, 1.618, 7.684], ["Ir", 4.701, 0.254, 7.896], ["Ir", 3.913, 12.676, 8.154], ["Ir", 1.574, 11.349, 8.39], ["Ir", 3.93, 10.033, 8.577], ["Ir", 1.577, 8.687, 8.781], ["Ir", 3.921, 7.334, 9.038], ["Ir", 1.567, 5.977, 9.235], ["Ir", 3.934, 4.642, 9.473], ["Ir", 1.58, 3.313, 9.656], ["Ir", 3.94, 1.974, 9.807], ["Ir", 1.553, 0.599, 10.061], ["Ir", 5.49, 13.074, 10.294], ["Ir", 5.453, 10.479, 10.858], ["Ir", 3.097, 9.162, 10.922], ["Ir", 3.105, 11.892, 10.989], ["Ir", 5.561, 7.643, 11.11], ["Ir", 3.07, 6.198, 11.445], ["Ir", 0.778, 4.994, 11.747], ["Ir", 3.149, 3.636, 11.924], ["Ir", 0.773, 2.266, 11.991], ["Ir", 3.144, 1.026, 12.052], ["Ir", 3.929, 7.913, 13.04], ["Ir", 1.558, 9.153, 13.101], ["Ir", 3.934, 10.524, 13.168], ["Ir", 1.563, 11.881, 13.345], ["Ir", 3.854, 13.085, 13.647], ["Ir", 4.776, 0.756, 13.982], ["Ir", 2.32, 5.005, 14.103], ["Ir", 2.312, 2.274, 14.17], ["Ir", 4.668, 3.592, 14.235], ["Ir", 4.705, 6.187, 14.798], ["Ir", 2.338, 7.486, 15.031], ["Ir", 4.725, 8.861, 15.285], ["Ir", 2.365, 10.2, 15.436], ["Ir", 4.719, 11.529, 15.619], ["Ir", 2.352, 12.864, 15.857], ["Ir", 3.136, 0.447, 16.054], ["Ir", 0.792, 1.8, 16.312], ["Ir", 3.145, 3.146, 16.515], ["Ir", 0.789, 4.462, 16.703], ["Ir", 3.128, 5.789, 16.938], ["Ir", 5.485, 7.141, 17.196], ["Ir", 3.132, 8.505, 17.408], ["Ir", 5.501, 9.855, 17.64], ["Ir", 3.146, 11.184, 17.853], ["Ir", 5.495, 12.52, 18.039], ["Ir", 1.572, 0.088, 18.251], ["Ir", 3.926, 1.438, 18.473], ["Ir", 1.584, 2.767, 18.709], ["Ir", 3.943, 4.11, 18.925], ["Ir", 1.575, 5.447, 19.127], ["Ir", 3.918, 6.784, 19.365], ["Ir", 1.566, 8.129, 19.585], ["Ir", 3.92, 9.476, 19.806], ["Ir", 1.571, 10.829, 20.033], ["Ir", 3.922, 12.168, 20.241], ["Ir", 1.566, 13.514, 20.448], ["Ir", 2.355, 1.072, 20.678], ["Ir", 4.715, 2.413, 20.897], ["Ir", 2.367, 3.759, 21.111], ["Ir", 4.717, 5.097, 21.348], ["Ir", 2.358, 6.436, 21.55], ["Ir", 4.711, 7.781, 21.77]], "upper_crystal": {"fills_the_heights_above_A": 21.886, "vectors_A": [[-4.7091, 0.0, 0.0], [-1.5697, -13.7741, 0.0], [2.3546, 1.3416, 0.2191]], "atoms_A": [["Ir", 1.57, 2.773, 18.71]]}}, "run_times": ["r²SCAN relaxation between two leads, in our DFT code (148 atoms): 40 s on one H200.", "r²SCAN transmission in our DFT code (220 atoms): 2,611 s on one H200.", "PBEsol transmission in our DFT code (220 atoms): 501 s on one H200.", "LAK transmission in our DFT code (220 atoms): 3,541 s on one H200.", "transmission in our DFT code, with no result as it passed its time limit: 7,204 s on one H200.", "PBEsol+SOC transmission in our DFT code, in which at least one calculation stopped for want of memory: 348 s on 32 vCPUs (AMD EPYC).", "PBEsol+SOC transmission in our DFT code (220 atoms): 1,025 s on one H200."]}